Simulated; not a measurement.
{"formula": "ZnGa2S4", "space_group": "I-4", "property": "point defect", "of": {"defect": "Cr on Zn's site"}, "method": {"name": "HSE06 supercell at one k-point, with the atoms held where r²SCAN left them after a search in PBEsol, and corrected for its size", "program": "VASP 6.6.1, with our DFT code for the band gap and the permittivities, and pydefect 0.10.1 for the correction", "known_error": "Twelve levels of V to Ni in five semiconductors, none an oxide or halide, lay 0.2 eV too near the valence band on average and up to 0.75."}, "notes": ["Charges from +4 to −4 were calculated, in a supercell of 56 atoms whose images lie 10.6 Å apart. There, at one mean-value k-point, away from Γ, VASP relaxed 54 defect structures with PBEsol, and then, with r²SCAN, the best at each charge that the defect held. A relaxation stops, often at its first step in the second functional, once it is predicted to gain under 4 meV more in the first or 8 meV in the second, and that gain is counted. One that runs out of steps may have up to 50 meV left. The size correction (after Kumagai and Oba) uses a static permittivity of 8.4 to 8.9 by axis.", "Where Cr has a partly filled d or f shell, its levels are less sure, since its structures and spins come from semilocal functionals, and a hybrid too can misplace such a shell.", "Only the nearest neighbours are listed, so longer bonds may be left out.", "The remaining notes are on the crystal's structure and ground state.", "The gap in r²SCAN is typically 20 to 30% too narrow, by our tests."], "caution": "Some of these results are doubtful; see the notes after them.", "structure": {"cell": {"a": 5.311, "c": 10.399}, "sites": [["Zn", "2a", 0, 0, 0], ["Ga", "2b", 0, 0, 0.5], ["Ga", "2c", 0, 0.5, 0.25], ["S", "8g", 0.241, 0.2503, 0.6301]], "relaxed_in": "r²SCAN", "starting_structure": "a calculated one from the Materials Project"}, "values": {"host_band_gap_eV": 3.54, "stable_charges": [1, 0, -1], "transition_levels": [{"charges": "+1/0", "above_valence_band_eV": 0.96, "below_conduction_band_eV": 2.59}, {"charges": "0/-1", "above_valence_band_eV": 2.67, "below_conduction_band_eV": 0.87}]}, "ground_state": {"method": "r²SCAN", "program": "our DFT code", "energy_above_hull_meV_per_atom": 0, "magnetic_order": "none"}, "notes_on_the_results": {"notes": ["VASP then ran HSE06 on six of the defect's structures and on the perfect cell, with the atoms held. Those are the states that were stable in r²SCAN or might become so, with any other spin that lay lowest in PBEsol but that neither of the two could hold, and the hybrid hasn't tested any other charge. The valence-band top is the perfect cell's highest level, moved by r²SCAN's step from its k-point to the true top, and the gap of 3.5 eV is HSE06's by our DFT code.", "As the Fermi level rises through the gap, the defect's charge goes from +1 to 0, then −1. (+1/0) lies 0.96 eV above the valence-band top and 2.59 eV below the conduction-band bottom. (0/−1) lies 2.67 eV above the valence-band top and 0.87 eV below the conduction-band bottom.", "Counting from the valence-band top, the study from r²SCAN's energies, in the same gap, has (+2/+1) at 0.40 eV; (+1/0) at 1.29 eV; (0/−1) at 2.57 eV.", "At a charge of +1, with three unpaired electrons and 90% of the atoms' spin on one Cr, it has 4 S at 2.29 to 2.31 Å, where Zn had 4 S at 2.34 Å. At a charge of 0, with four unpaired electrons and 94% of the atoms' spin on one Cr, it has 4 S at 2.38 Å, where Zn had 4 S at 2.34 Å. At a charge of −1, with five unpaired electrons and 93% of the atoms' spin on one Cr, it has 4 S at 2.42 Å, where Zn had 4 S at 2.34 Å.", "In HSE06 some of the charge is in a band at a charge of +4 and −2, so those are left out.", "HSE06 often makes so wide a gap too narrow, by a few tenths of an eV or, in the widest, by over 2 eV, so levels may lie further from one edge or both than is given, and one just inside the true gap may be missed."]}, "run_times": {"this_property": ["Our DFT code, r²SCAN single point (7 atoms, 75 k-points): 6 s on 4 vCPUs (AMD EPYC).", "Our DFT code, HSE06 single point with band energies (7 atoms, 75 k-points, bands at 3 k-points): 35 s on 16 vCPUs (AMD EPYC).", "Our DFT code, r²SCAN single point with band energies (7 atoms, 128 k-points, bands at 4 k-points): 7 s on 4 vCPUs (AMD EPYC).", "Our DFT code, r²SCAN DFPT Γ-point phonons, permittivity and Born charges with their ground state (7 atoms, 5×5×5 k-mesh, further k-points of its own for the field's response): 15 s on 16 vCPUs (AMD EPYC).", "pydefect, finite-size charge corrections, 62 runs: 2 to 4 s each on 4 vCPUs, summing to 2.4 min.", "Its runs, timed or not, include those on the perfect crystal, and the semilocal search for the defect's structures."]}}